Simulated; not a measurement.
{"formula": "La2Ni4InGe3", "space_group": "P-4m2", "property": "electric field gradients and quadrupole couplings", "method": {"name": "r²SCAN", "program": "our DFT code", "known_error": "In our tests on 74 crystals, 83 quadrupole couplings of various elements lay typically 10% from the measured ones, and within 25% four times in five, though small ones can be far off."}, "notes": ["The gradients are for atoms at rest. Vzz is the tensor's principal value of largest size. A coupling is the size of eQVzz/h, for the isotope's tabulated quadrupole moment Q (Stone, IAEA, INDC(NDS)-0833, 2021). A site's number counts its element's sites in the structure's order.", "Spin–orbit coupling is left out, which can move the gradients at and beside In. In our tests it moved some heavy elements' by next to nothing, and Bi's in Bi₂Se₃ by over half."], "caution": "Some of these results are doubtful; see the notes after them.", "structure": {"cell": {"a": 4.237, "c": 9.935}, "sites": [["La", "2g", 0, 0.5, 0.238], ["Ni", "1a", 0, 0, 0], ["Ni", "1b", 0.5, 0.5, 0], ["Ni", "2g", 0, 0.5, 0.6414], ["In", "1c", 0.5, 0.5, 0.5], ["Ge", "1d", 0, 0, 0.5], ["Ge", "2g", 0, 0.5, 0.8812]], "relaxed_in": "r²SCAN", "starting_structure": "a calculated one from the Alexandria database"}, "values": {"sites": {"La": {"Vzz_1e21_V_per_m2": 5.9, "asymmetry": 0.52, "isotope": "139La", "quadrupole_coupling_size_MHz": 29.4, "highest_NQR_line_MHz": 6.12}, "Ni1": {"Vzz_1e21_V_per_m2": 0.86, "asymmetry": 0.0, "isotope": "61Ni", "quadrupole_coupling_size_MHz": 3.37, "highest_NQR_line_MHz": 1.68}, "Ni2": {"Vzz_1e21_V_per_m2": 1.03, "asymmetry": 0.0, "isotope": "61Ni", "quadrupole_coupling_size_MHz": 4.04, "highest_NQR_line_MHz": 2.02}, "Ni3": {"Vzz_1e21_V_per_m2": 1.54, "asymmetry": 0.79, "isotope": "61Ni", "quadrupole_coupling_size_MHz": 6.04, "highest_NQR_line_MHz": 3.32}, "In": {"Vzz_1e21_V_per_m2": -10.3, "asymmetry": 0.0, "Vzz_axis": "along c", "isotope": "115In", "quadrupole_coupling_size_MHz": 193, "highest_NQR_line_MHz": 32.1}, "Ge1": {"Vzz_1e21_V_per_m2": -6.62, "asymmetry": 0.0, "isotope": "73Ge", "quadrupole_coupling_size_MHz": 31.4, "highest_NQR_line_MHz": 5.23}, "Ge2": {"Vzz_1e21_V_per_m2": -0.2, "asymmetry": 0.17, "isotope": "73Ge", "quadrupole_coupling_size_MHz": 0.935, "highest_NQR_line_MHz": 0.155}}}, "ground_state": {"method": "r²SCAN", "program": "our DFT code", "energy_above_hull_meV_per_atom": 13, "magnetic_order": "none"}, "notes_on_the_results": {"notes": ["By Löwdin's projections, In's p orbital along the axis of Vzz holds 0.88 electrons, and the two across it 0.70 each on average. These counts move charge from anions to cations, so they compare only between sites with like neighbours, and to about 0.03 electron. In our tests an imbalance of under 0.2 electron followed the gradient poorly.", "The gradient at Ni1, Ni2 and Ni3 is less sure than the known error says. In our repeats of gradients over 0.3 × 10²¹ V/m² that passed our other checks, our DFT code's and VASP's sizes differed by over a quarter at 17 of 48 sites of Ni and 12 of 44 of Ir, against 4% of all others.", "At La, Ni1, Ni2, Ni3, Ge1 and Ge2, a coarser mesh of k-points may change the gradient by up to a quarter, or by 0.04 × 10²¹ V/m² where it is small."]}, "run_times": {"this_property": ["Our DFT code, r²SCAN single point with electric field gradients (10 atoms, 2,250 k-points): 35 s on 16 vCPUs (AMD EPYC).", "Our DFT code, r²SCAN single point with electric field gradients (10 atoms, 1,024 k-points): 86 s on 4 vCPUs (AMD EPYC).", "Our DFT code, r²SCAN single point (10 atoms, 486 k-points): 62 s on 4 vCPUs (AMD EPYC).", "Together these used 19 vCPU-minutes."]}}